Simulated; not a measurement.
{"formula": "CsAuTe", "space_group": "Pmma", "property": "infrared spectrum", "method": {"name": "r²SCAN+rVV10, from the harmonic vibrations at Γ and the Born charges, with the response to a field in r²SCAN", "program": "dft", "known_error": "In our tests of r²SCAN on 200 measured infrared and Raman lines of 41 crystals, half of the frequencies were within 1.6% and nine in ten within 7%, soft ones worst, but no intensity was compared with a measurement."}, "notes": ["By symmetry, the optical modes are 2Ag + 2B2g + 2B3g, seen in Raman spectra alone; 3B1u + 2B2u + 3B3u, seen in infrared spectra alone; and Au, seen in neither.", "Only a few kinds of bond are examined in naming a mode's motion, so it may also stretch others.", "The lines are at their harmonic, transverse frequencies. Stability away from Γ wasn't calculated. Intensities are areas, averaged over directions and for a mole of the formula as it's written. A relative one has the largest as 100, and is null where symmetry forbids the line. Brackets give the direction of the field that is absorbed. Only the main shares of the kinetic energy are given.", "The values leave out spin–orbit coupling.", "The remaining notes are on the crystal's structure and ground state.", "The gap in r²SCAN+rVV10 is typically 20 to 30% too narrow, by our tests.", "With spin–orbit coupling a gap in r²SCAN+rVV10 is usually too narrow, so it needn't be nearer the real one than the gap without."], "caution": "Some of these results are doubtful; see the notes after them.", "values": {"infrared_active_lines": 8, "strongest_line_cm-1": 167, "its_intensity_km_per_mol": 30.6, "total_intensity_km_per_mol": 109, "highest_polar_longitudinal_frequency_cm-1": 205, "lines": [{"frequency_cm-1": 40, "symmetry": "B3g", "relative_intensity": null, "raman_active": true, "kinetic_energy": "Te 84%, Cs 16%"}, {"frequency_cm-1": 45, "symmetry": "B1u (∥ c)", "relative_intensity": 60, "raman_active": false, "kinetic_energy": "Cs 52%, Au 25%, Te 24%"}, {"frequency_cm-1": 52, "symmetry": "Au", "relative_intensity": null, "raman_active": false, "kinetic_energy": "Au 100%"}, {"frequency_cm-1": 54, "symmetry": "B2g", "relative_intensity": null, "raman_active": true, "kinetic_energy": "Cs 97%"}, {"frequency_cm-1": 54, "symmetry": "B3u (∥ a)", "relative_intensity": 33, "raman_active": false, "kinetic_energy": "Cs 69%, Au 25%"}, {"frequency_cm-1": 55, "symmetry": "Ag", "relative_intensity": null, "raman_active": true, "kinetic_energy": "Cs 100%"}, {"frequency_cm-1": 56, "symmetry": "B3u (∥ a)", "relative_intensity": 1, "raman_active": false, "kinetic_energy": "Au 73%, Te 25%"}, {"frequency_cm-1": 61, "symmetry": "B3g", "relative_intensity": null, "raman_active": true, "kinetic_energy": "Cs 84%, Te 16%"}, {"frequency_cm-1": 61, "symmetry": "B1u (∥ c)", "relative_intensity": 0, "raman_active": false, "kinetic_energy": "Au 78%, Cs 19%"}, {"frequency_cm-1": 67, "symmetry": "B2u (∥ b)", "relative_intensity": 16, "raman_active": false, "kinetic_energy": "Au 56%, Cs 32%"}, {"frequency_cm-1": 77, "symmetry": "B2u (∥ b)", "relative_intensity": 59, "raman_active": false, "kinetic_energy": "Te 60%, Cs 39%"}, {"frequency_cm-1": 120, "symmetry": "B2g", "relative_intensity": null, "raman_active": true, "kinetic_energy": "Te 97%"}, {"frequency_cm-1": 160, "symmetry": "Ag", "relative_intensity": null, "raman_active": true, "kinetic_energy": "Te 100%", "motion": "stretches Au–Te"}, {"frequency_cm-1": 167, "symmetry": "B3u (∥ a)", "relative_intensity": 100, "raman_active": false, "kinetic_energy": "Au 58%, Te 42%", "motion": "stretches Au–Te"}, {"frequency_cm-1": 199, "symmetry": "B1u (∥ c)", "relative_intensity": 88, "raman_active": false, "kinetic_energy": "Au 54%, Te 46%", "motion": "stretches Au–Te"}]}, "structure": {"cell": {"a": 6.051, "b": 5.32, "c": 7.247}, "sites": [["Cs", "2e", 0.25, 0, 0.2882], ["Au", "2b", 0, 0.5, 0], ["Te", "2f", 0.25, 0.5, 0.7054]], "relaxed_in": "r²SCAN+rVV10", "starting_structure": "a measured one from the Crystallography Open Database"}, "ground_state": {"method": "r²SCAN+rVV10", "program": "dft", "energy_above_hull_meV_per_atom": 0, "magnetic_order": "none"}, "notes_on_the_results": {"notes": ["The second strongest line, at 199 cm⁻¹, is 88% as strong as the strongest, so a small error could make them change places.", "The Born charges, as means over directions and each element's atoms, are 1.27 for Cs, 0.25 for Au and −1.52 for Te. A line's dipole needn't follow from the mean Born charges, since their principal values run from −0.53 to 1.57 for Au and from −2.00 to −0.91 for Te.", "The remaining notes are on the crystal's structure and ground state.", "Learned potentials relaxed some other structures of this formula and put them higher, and DFT didn't calculate them, so one may still be lower."]}, "run_times": {"this_property": ["r²SCAN+rVV10 finite-difference Γ-point phonons with their ground state (6 atoms, 96 k-points): 46 s on 16 vCPUs (AMD EPYC).", "r²SCAN DFPT permittivity and Born charges with their ground state (6 atoms, 96 k-points, further k-points of its own for the field's response): 34 s on 16 vCPUs (AMD EPYC).", "Together these used 21 vCPU-minutes."]}}